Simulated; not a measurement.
{"formula": "Ba3IrO6", "space_group": "C2/m", "property": "infrared spectrum", "method": {"name": "PBEsol+U (U = 2.5 eV on Ir), from the harmonic vibrations at Γ and the Born charges", "program": "dft", "known_error": "In our tests of r²SCAN on 200 measured infrared and Raman lines of 41 crystals, half of the frequencies were within 1.6% and nine in ten within 7%, soft ones worst, but no intensity was compared with a measurement; none of those tests was in PBEsol+U."}, "notes": ["By symmetry, the optical modes are 7Ag + 5Bg, seen in Raman spectra alone; and 6Au + 9Bu, seen in infrared spectra alone.", "The lines are at their harmonic, transverse frequencies. Stability away from Γ wasn't calculated. Only some are described one by one, mostly the strongest. Intensities are areas, averaged over directions and for a mole of the formula as it's written. A relative one has the largest as 100, and is null where symmetry forbids the line. Brackets give the direction of the field that is absorbed. Only the main shares of the kinetic energy are given. A line with no motion named may still stretch bonds.", "The values leave out spin–orbit coupling.", "The remaining notes are on the crystal's structure and ground state.", "With spin–orbit coupling a gap in r²SCAN is usually too narrow, so it needn't be nearer the real one than the gap without.", "The magnetic orders were compared without spin–orbit coupling, which is strong on Ir, and can change which is lowest.", "r²SCAN can choose the wrong magnetic order, or give one to a crystal that really has none."], "caution": "Some of these results are doubtful; see the notes after them.", "structure": {"cell": {"a": 10.491, "b": 6.074, "c": 6.325, "beta": 123.43}, "sites": [["Ba", "2a", 0, 0, 0], ["Ba", "4i", 0.2413, 0, 0.727], ["Ir", "2d", 0, 0.5, 0.5], ["O", "4i", 0.2924, 0, 0.2045], ["O", "8j", 0.054, 0.2756, 0.3451]], "relaxed_in": "r²SCAN", "starting_structure": "a calculated one from the Open Quantum Materials Database"}, "values": {"infrared_active_lines": 15, "strongest_line_cm-1": 527, "its_intensity_km_per_mol": 2309, "total_intensity_km_per_mol": 10459, "highest_polar_longitudinal_frequency_cm-1": 656, "lines": [{"frequency_cm-1": 70, "symmetry": "Bg", "relative_intensity": null, "raman_active": true, "kinetic_energy": "Ba 70%, O 30%"}, {"frequency_cm-1": 125, "symmetry": "Bu (⊥ b)", "relative_intensity": 16, "raman_active": false, "kinetic_energy": "Ba 64%, Ir 19%, O 17%"}, {"frequency_cm-1": 149, "symmetry": "Bu (⊥ b)", "relative_intensity": 16, "raman_active": false, "kinetic_energy": "Ba 67%, Ir 20%"}, {"frequency_cm-1": 313, "symmetry": "Au (∥ b)", "relative_intensity": 30, "raman_active": false, "kinetic_energy": "O 70%, Ir 29%", "motion": "bends IrO₆ groups"}, {"frequency_cm-1": 321, "symmetry": "Bu (⊥ b)", "relative_intensity": 35, "raman_active": false, "kinetic_energy": "O 69%, Ir 29%", "motion": "bends IrO₆ groups"}, {"frequency_cm-1": 345, "symmetry": "Bu (⊥ b)", "relative_intensity": 36, "raman_active": false, "kinetic_energy": "O 79%, Ir 20%", "motion": "bends IrO₆ groups"}, {"frequency_cm-1": 527, "symmetry": "Bu (⊥ b)", "relative_intensity": 100, "raman_active": false, "kinetic_energy": "O 91%", "motion": "stretches Ir–O antisymmetrically"}, {"frequency_cm-1": 543, "symmetry": "Au (∥ b)", "relative_intensity": 98, "raman_active": false, "kinetic_energy": "O 92%", "motion": "stretches Ir–O antisymmetrically"}, {"frequency_cm-1": 558, "symmetry": "Bu (⊥ b)", "relative_intensity": 87, "raman_active": false, "kinetic_energy": "O 92%", "motion": "stretches Ir–O antisymmetrically"}, {"frequency_cm-1": 710, "symmetry": "Ag", "relative_intensity": null, "raman_active": true, "kinetic_energy": "O 100%", "motion": "stretches Ir–O symmetrically"}], "all_absorbing_lines_cm-1": [90, 104, 112, 125, 129, 149, 221, 267, 285, 313, 321, 345, 527, 543, 558], "their_relative_intensities": [10, 7, 4, 16, 13, 16, 1, 0, 0, 30, 35, 36, 100, 98, 87]}, "ground_state": {"method": "r²SCAN", "program": "dft", "energy_above_hull_meV_per_atom": 0, "magnetic_order": "antiferromagnetic"}, "notes_on_the_results": {"notes": ["Perturbation theory here doesn't take r²SCAN with spin, so the crystal was relaxed again in PBEsol+U, with a U of 2.5 eV on Ir. These results are for that crystal, and the structure that is given is the one from which it began. The new cell is 2.5% smaller, and its gap on the k-mesh is 0.59 eV.", "The second strongest line, at 543 cm⁻¹, is 98% as strong as the strongest, so a small error could make them change places.", "The Born charges, as means over directions and each element's atoms, are 3.06 for Ba, 6.41 for Ir and −2.60 for O.", "The remaining notes are on the crystal's structure and ground state.", "Without a U, the gap in r²SCAN of a compound with moments on an open d shell can be several times too narrow."]}, "run_times": {"this_property": ["PBEsol+U single point (20 atoms, 36 k-points, spin-polarised): 13 s on 4 vCPUs (AMD EPYC).", "PBEsol+U single point, 2 runs (20 atoms, spin-polarised): 30 s (120 k-points) and 35 s (144 k-points) on 16 vCPUs (Intel Xeon).", "PBEsol+U relaxation (20 atoms, 60 k-points, spin-polarised, 7 steps): 76 s on 16 vCPUs (Intel Xeon).", "PBEsol+U single point with band energies, 3 runs (20 atoms, 120 k-points, spin-polarised): from 17 s (bands at 22 k-points) to 66 s (bands at 145 k-points) on 16 vCPUs, summing to 1.7 min.", "PBEsol+U DFPT Γ-point phonons, permittivity and Born charges with their ground state (20 atoms, 120 k-points, 480-point k-mesh for the field's response in a reduced basis, spin-polarised): 45 min on 32 vCPUs (AMD EPYC).", "Together these used 25 vCPU-hours."]}}